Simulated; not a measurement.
{"formula": "Sc3PdN", "space_group": "Cmcm", "property": "Bader charges", "method": {"name": "r²SCAN, with Bader's analysis of the density", "program": "our DFT code", "known_error": "In our tests on over 100 crystals, our DFT code's and VASP's mean charges of an element differed by 0.01 e in the median, and by about 0.3 e at most, in perchlorates, where our DFT code's match a calculation with all the electrons."}, "notes": ["Sites are numbered by element in the order of the structure's list, and are given only where an element's atoms differ by 0.05 e or more.", "A Bader charge is not an oxidation state: in a salt it's usually smaller, and in an alloy it also counts how the atoms share the space.", "Our own script averages the atoms' charges, and gives any maximum of the density on a bond between two like atoms of a non-metal or metalloid to those atoms.", "Electrons between the atoms, as in an electride, count as an atom's unless the density has a maximum there."], "caution": "The crystal's structure or ground state is in some doubt; see the notes after the results.", "structure": {"cell": {"a": 3.294, "b": 11.788, "c": 8.573}, "sites": [["Sc", "4c", 0, 0.0514, 0.25], ["Sc", "8f", 0, 0.3748, 0.0551], ["Pd", "4c", 0, 0.7451, 0.25], ["N", "4a", 0, 0, 0]], "relaxed_in": "r²SCAN", "starting_structure": "a calculated one from the Open Quantum Materials Database"}, "values": {"mean_charges_e": {"Sc": 1.45, "Pd": -2.32, "N": -2.02}, "charges_of_unlike_sites_e": {"Sc1": 1.3, "Sc2": 1.52}, "mean_basin_volumes_Å3": {"Sc": 12.1, "Pd": 31.8, "N": 15.1}}, "ground_state": {"method": "r²SCAN", "program": "our DFT code", "energy_above_hull_meV_per_atom": 80, "magnetic_order": "ferromagnetic", "kind_of_order_is_decided_in_this_method": false}, "notes_on_the_results": {"notes": ["The remaining notes are on the crystal's structure and ground state.", "The magnetic order is undecided, since the lowest states are too close to rank with confidence. DFT often gives a metal weak moments that the real one lacks, so this one's may not be real."]}, "run_times": {"this_property": ["Our DFT code, r²SCAN single point with Bader charges, 2 runs (10 atoms, 600 k-points, spin-polarised): 47 to 71 s each on 16 vCPUs (AMD EPYC)."]}}